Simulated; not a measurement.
{"formula": "FeSiO3", "space_group": "Pbca", "property": "a calculation that gave no result", "of": "relaxed structure and ground state", "method": {"name": "BEEF-vdW", "program": "VASP 6.6.1", "in_general": "The crystal is relaxed with density functional theory in VASP, a plane-wave PAW code, using BEEF-vdW, a nonlocal van der Waals functional that was trained on molecules, solids and surfaces, with spin. DFT starts from a learned potential's guess (PET-MAD or PET-OMat) where that lies near the starting structure, and from the starting structure too where the guess goes far. A few collinear magnetic orders are tried wherever a moment survives, and the relaxation keeps the starting symmetry unless such an order lowers it. All this is at 0 K, for perfectly ordered crystals, without zero-point energy, spin–orbit coupling or a Hubbard U. VASP gives the energies, forces and stresses, and our own optimiser moves the atoms and the cell, with the stress corrected for the finite cutoff."}, "notes": ["Its times may leave out other runs that it had begun."], "structure": {"relaxed_in": null, "starting_structure": "a measured one from the Crystallography Open Database", "before_relaxation": {"space_group": "Pbca", "cell": {"a": 5.239, "b": 18.417, "c": 9.073}, "sites": [["Fe", "8c", 0.1259, 0.1242, 0.1539], ["Fe", "8c", 0.1338, 0.1223, 0.5145], ["Si", "8c", 0.0486, 0.7276, 0.661], ["Si", "8c", 0.211, 0.0268, 0.8346], ["O", "8c", 0.039, 0.6847, 0.166], ["O", "8c", 0.06, 0.6881, 0.5039], ["O", "8c", 0.084, 0.5523, 0.7027], ["O", "8c", 0.182, 0.1977, 0.736], ["O", "8c", 0.193, 0.567, 0.9804], ["O", "8c", 0.215, 0.5611, 0.3374]]}}, "notes_on_the_results": {"notes": ["It was stopped before it finished."]}, "run_times": {"this_calculation": ["The learned potential PET-OMat, first guess at the structure, which DFT may not use (80 atoms): 17 s on 4 vCPUs (AMD EPYC).", "VASP, BEEF-vdW single point (80 atoms, 6 k-points, spin-polarised, light settings): 35 min on 32 vCPUs (AMD EPYC).", "The learned potential PET-OMat, finite-difference Hessian to precondition DFT's relaxation (80 atoms): 27 s on 4 vCPUs (AMD EPYC).", "VASP, BEEF-vdW relaxation, unfinished (80 atoms, 12 k-points, spin-polarised): 10 h on 32 vCPUs (AMD EPYC).", "Together these used 339 vCPU-hours."]}}